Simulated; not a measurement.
{"formula": "CoSO4", "space_group": "Cmcm", "property": "electric field gradients and quadrupole couplings", "method": {"name": "r²SCAN+U (U = 2.3 eV on Co)", "program": "dft", "known_error": "In our tests on 74 crystals, none a known magnet or with a U, 83 quadrupole couplings lay typically 10% from the measured ones, but small ones can be far off, and in four salts with nearly degenerate d orbitals Fe's Mössbauer splittings were mostly 1.6 to 3 times too large."}, "notes": ["The gradients are for atoms at rest. Vzz is the tensor's principal value of largest size. A coupling is the size of eQVzz/h, for the isotope's tabulated quadrupole moment Q (Stone, IAEA, INDC(NDS)-0833, 2021). A site's number counts its element's sites in the structure's order.", "The gradients are those of the magnetic state, whose order, uneven filling of the orbitals or slight distortion can give a site a gradient or an asymmetry that the structure's symmetry forbids. Where it makes a site's atoms differ, the largest is given. An NQR line leaves out the hyperfine field of that order, which would split it.", "The remaining notes are on the crystal's structure and ground state.", "In our tests on oxides, the gap in r²SCAN with a U missed measured ones by 0.5 eV on average, and was about as often too wide as too narrow.", "r²SCAN+U can choose the wrong magnetic order, or give one to a crystal that really has none."], "caution": "The crystal's structure or ground state is in some doubt; see the notes after the results.", "values": {"sites": {"Co": {"Vzz_1e21_V_per_m2": -8.91, "asymmetry": 0.23, "Vzz_axis": "at 85° to its shortest bond (to O)", "isotope": "59Co", "quadrupole_coupling_size_MHz": 90.5, "highest_NQR_line_MHz": 19.3}, "S": {"Vzz_1e21_V_per_m2": 0.82, "asymmetry": 0.37, "isotope": "33S", "quadrupole_coupling_size_MHz": 1.37, "highest_NQR_line_MHz": 0.699}, "O1": {"Vzz_1e21_V_per_m2": 14.0, "asymmetry": 0.24, "isotope": "17O", "quadrupole_coupling_size_MHz": 8.67, "highest_NQR_line_MHz": 2.57}, "O2": {"Vzz_1e21_V_per_m2": 14.4, "asymmetry": 0.35, "isotope": "17O", "quadrupole_coupling_size_MHz": 8.91, "highest_NQR_line_MHz": 2.61}}}, "structure": {"cell": {"a": 5.19, "b": 7.905, "c": 6.536}, "sites": [["Co", "4a", 0, 0, 0], ["S", "4c", 0, 0.3508, 0.25], ["O", "8f", 0, 0.2503, 0.0624], ["O", "8g", 0.2348, 0.4616, 0.25]], "relaxed_in": "r²SCAN+U (U = 2.3 eV on Co)", "starting_structure": "a calculated one from the Materials Project"}, "ground_state": {"method": "r²SCAN+U", "program": "dft", "energy_above_hull_meV_per_atom": 0, "magnetic_order": "antiferromagnetic"}, "notes_on_the_results": {"notes": ["By Löwdin's projections, Co's d orbitals hold 7.19 electrons, and dxy + dx²−y² − (dxz + dyz)/2 − dz² is −0.38, with z along the axis of Vzz. These counts move charge from anions to cations, so they compare only between sites with like neighbours, and to about 0.03 electron. A positive imbalance makes Vzz more positive, but uneven p orbitals, which aren't counted, often outweigh it.", "The remaining notes are on the crystal's structure and ground state.", "The electrons with a U may settle in several states, and this is the lowest that a search found in this cell."]}, "run_times": {"this_property": ["r²SCAN+U single point with electric field gradients (24 atoms, 144 k-points, spin-polarised): 17 s on 16 vCPUs (AMD EPYC).", "r²SCAN+U single point (24 atoms, 144 k-points, spin-polarised): 16 s on 16 vCPUs (AMD EPYC).", "Together these used 8.8 vCPU-minutes."]}}